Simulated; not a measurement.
{"formula": "CsHgF3", "space_group": "Pm-3m", "property": "surface energy and band edges", "of": {"face": "(2 1 0)", "termination": "half a plane of CsF, with HgF2 at 1.03 Å beneath it as cut"}, "method": {"name": "r²SCAN on a slab, with HSE06 for the band edges that are marked so", "program": "dft", "known_error": "In our tests on ten faces, ionisation energies were on average 0.4 eV off in HSE06 and 0.8 in r²SCAN, and up to 1.1 and 1.7 too low (MgO), and seven faces' affinities 0.3 and 0.4 eV off on average, and up to 0.9 and 1.2; the surface energy is untested."}, "notes": ["The cut leaves half of one plane on each side, and a face that ends in a whole plane can have very different values.", "The cut breaks 21.3 Cs–F (3.24 Å) and 6.4 Hg–F (2.29 Å) bonds per nm², for the two new faces together.", "The slab is bare and stoichiometric. A learned potential (PET-OMat) chose its cut and starting positions, from which r²SCAN relaxed it, with its middle held. A reconstruction may have been missed.", "The remaining notes are on the crystal's structure and ground state.", "The gap of a halide in r²SCAN is typically 25 to 35% too narrow, by our tests.", "With spin–orbit coupling a gap in r²SCAN is usually too narrow, so it needn't be nearer the real one than the gap without."], "structure": {"cell": {"a": 4.586}, "sites": [["Cs", "1a", 0, 0, 0], ["Hg", "1b", 0.5, 0.5, 0.5], ["F", "3c", 0, 0.5, 0.5]], "relaxed_in": "r²SCAN", "starting_structure": "a measured one from the Crystallography Open Database", "slab": {"atoms": 90, "thickness_A": 18.5, "surface_cell": {"a": 9.17, "b": 10.25, "gamma": 90.0}}}, "values": {"surface_energy_J_per_m2": 0.34, "ionisation_energy_eV": 5.61, "electron_affinity_eV": 4.39, "ionisation_energy_hse06_eV": 6.41, "electron_affinity_hse06_eV": 3.98, "gap_at_face_eV": 1.23, "tensile_surface_stress_averaged_over_directions_N_per_m": 0.0, "outer_atoms_move_out_from_slab_middle_A": {"Cs": -0.24, "F": -0.19}}, "ground_state": {"method": "r²SCAN", "program": "dft", "energy_above_hull_meV_per_atom": 0, "magnetic_order": "none"}, "notes_on_the_results": {"notes": ["The values leave out spin–orbit coupling, which takes the crystal's gap from 1.23 to 1.11 eV, and can move both band edges."]}, "run_times": {"this_property": ["The learned potential PET-OMat, first guess at the structure, which DFT may not use (5 atoms): 10 s on 4 vCPUs (AMD EPYC).", "The learned potential PET-OMat, screening and relaxations of candidate slabs, 3 runs (at most 128 atoms): from 41 s (1 face) to 3.2 min (7 faces) on 16 vCPUs (Intel Xeon), summing to 5.0 min.", "r²SCAN single point, 8 runs (cell with vacuum): from 18 s (50 atoms, 16 k-points) to 52 s (90 atoms, 6 k-points) on 16 vCPUs (AMD EPYC), summing to 3.8 min.", "r²SCAN single point, 9 runs: from 5 s (5 atoms, 160 k-points) to 75 s (30 atoms, 15 k-points, cell with vacuum) on 4 vCPUs, summing to 4.3 min.", "r²SCAN relaxation in a fixed cell, 8 runs (cell with vacuum): from 16 s (25 atoms, 12 k-points, 5 steps) to 80 s (90 atoms, 4 k-points, 6 steps) on 16 vCPUs (AMD EPYC), summing to 4.4 min.", "r²SCAN single point with band energies, 4 runs (cell with vacuum): from 44 s (50 atoms, 15 k-points, bands at 18 k-points) to 2.4 min (90 atoms, 6 k-points, bands at 12 k-points) on 16 vCPUs (AMD EPYC), summing to 4.9 min.", "r²SCAN single point with band energies, 2 runs (5 atoms, bands at 1 k-point): 4 s (5×5×5 k-mesh) and 5 s (256 k-points) on 4 vCPUs (AMD EPYC).", "HSE06 single point (5 atoms, 256 k-points): 8 s on 16 vCPUs (AMD EPYC).", "HSE06 single point, 4 runs (cell with vacuum): from 23 s (30 atoms, 4 k-points) to 2.6 min (60 atoms, 4 k-points) on 16 vCPUs (AMD EPYC), summing to 4.3 min.", "Together these used 6.3 vCPU-hours.", "These runs were for 4 cuts of its faces together."]}}